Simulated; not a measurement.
{"formula": "Cu4Au5Ga2", "space_group": "C2/m", "property": "Mössbauer parameters", "of": {"nucleus": "197Au"}, "method": {"name": "r²SCAN", "program": "dft", "known_error": "Those of linear gold(I) were 11 to 38% too small, and those of square-planar gold(III) up to 1.9 mm/s off, most of all where the measured one is near zero."}, "notes": ["Spin–orbit coupling is left out, which can move the gradients at and beside Au. In our tests it moved some heavy elements' by next to nothing, and Bi's in Bi₂Se₃ by over half."], "caution": "Some of these results are doubtful; see the notes after them.", "values": {"sites": {"Au1": {"isomer_shift_mm_per_s": null, "quadrupole_splitting_mm_per_s": -0.74, "Vzz_1e21_V_per_m2": -6.9, "asymmetry": 0.26, "Vzz_axis": "at 56° to its shortest bond (to Cu)"}, "Au2": {"isomer_shift_mm_per_s": null, "quadrupole_splitting_mm_per_s": 0.68, "Vzz_1e21_V_per_m2": 6.31, "asymmetry": 0.35, "Vzz_axis": "at 19° to its shortest bond (to Ga)"}, "Au3": {"isomer_shift_mm_per_s": null, "quadrupole_splitting_mm_per_s": -0.62, "Vzz_1e21_V_per_m2": -5.58, "asymmetry": 0.56, "Vzz_axis": "at 84° to its shortest bond (to Cu)"}}}, "structure": {"cell": {"a": 8.869, "b": 3.812, "c": 10.018, "beta": 102.89}, "sites": [["Cu", "4i", 0.163, 0, 0.2653], ["Cu", "4i", 0.4471, 0, 0.1847], ["Au", "2a", 0, 0, 0], ["Au", "4i", 0.2716, 0, 0.8943], ["Au", "4i", 0.3681, 0, 0.5587], ["Ga", "4i", 0.0986, 0, 0.6451]], "relaxed_in": "r²SCAN", "starting_structure": "a calculated one from the Alexandria database"}, "ground_state": {"method": "r²SCAN", "program": "dft", "energy_above_hull_meV_per_atom": 41, "magnetic_order": "none"}, "notes_on_the_results": {"notes": ["The parameters are for atoms at rest. Velocities are for the γ ray of 77.3 keV. The splitting has the sign of eQVzz, for the ground level's tabulated quadrupole moment Q of +547 mb (Stone, IAEA, INDC(NDS)-0833, 2021). A site's number counts its element's sites in the structure's order.", "At Au1 the isomer shift comes out as +1.02 mm/s.", "At Au1, a coarser mesh of k-points changes the quadrupole splitting by 0.04 mm/s.", "At Au2 the isomer shift comes out as +1.21 mm/s.", "At Au3 the isomer shift comes out as +1.54 mm/s.", "At Au3, a coarser mesh of k-points changes the quadrupole splitting by 0.04 mm/s.", "By Löwdin's projections in the DFT code, Au1's d orbitals hold 9.76 electrons, and dxy + dx²−y² − (dxz + dyz)/2 − dz² is +0.01, with z along the axis of Vzz; Au2's d orbitals hold 9.72 electrons, and dxy + dx²−y² − (dxz + dyz)/2 − dz² is +0.03, with z along the axis of Vzz; Au3's d orbitals hold 9.65 electrons, and dxy + dx²−y² − (dxz + dyz)/2 − dz² is +0.02, with z along the axis of Vzz. These counts move charge from anions to cations, so they compare only between sites with like neighbours, and to about 0.03 electron. A positive imbalance makes Vzz more positive, but uneven p orbitals, which aren't counted, often outweigh it.", "The isomer shift is against a source in Pt, from the density at the nucleus by a straight line that is fitted to the measured shifts of 12 sites. It misses those by nearly a fifth of their range, so the shift isn't given as a value."]}, "run_times": {"this_property": ["r²SCAN single point with electric field gradients (11 atoms, 1,200 k-points): 56 s on 16 vCPUs (Intel Xeon).", "r²SCAN single point with electric field gradients on a coarser k-mesh as a check (11 atoms, 540 k-points): 35 s on 4 vCPUs (Intel Xeon).", "r²SCAN single point (11 atoms, 540 k-points): 27 s on 16 vCPUs (AMD EPYC).", "Together these used 24 vCPU-minutes."]}}